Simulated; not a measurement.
{"property": "XPS core-level shifts at a defect", "host": "bulk 2H-MoS₂", "formula": "MoS2", "space_group": "P6_3/mmc", "defect": "Cl on a site of S next to Ti on a site of Mo", "symbol": "Cl_S–Ti_Mo(-1)", "charge": -1, "series": ["Core-level shifts of Cl in bulk 2H-MoS₂", "Core-level shifts of Ti in bulk 2H-MoS₂", "Core-level shifts of the host's atoms around a guest on a site of S next to Ti on a site of Mo in bulk 2H-MoS₂"], "method": "Every value is calculated by DFT, and not measured, in the plane-wave PAW program VASP 6.6.1. The cell has 120 sites, on the measured lattice (Physical Review B 65, 0921051, 2002), with one mean-value k-point, a cutoff of 320 eV and the PAW files Cl_GW, Mo_sv, S_GW and Ti_sv. The start is the lowest state of this charge in an earlier search of many sites, shapes and spins, in r²SCAN and HSE06. Its relaxation is in the meta-GGA r²SCAN, as a closed shell. That state's bonds, charges and core levels are used to choose at most three atoms, within 5.5 Å of the defect. On that structure, r²SCAN, the screened hybrid HSE06 and the GGA PBEsol give each one's binding energy as the difference of two total energies (ΔSCF), without and with a whole core hole. Its electron leaves the cell, the valence electrons relax, and the atoms and the other core electrons are held. The hole has no spin, and there is no spin–orbit coupling. Such an energy holds a constant of the PAW file, so only its shift is given, from a reference in the same supercell. Our own code aligns each cell with the perfect one by its far atoms' core levels, and takes out the potential of a charged defect's images, as Kumagai and Oba's point charges (Phys. Rev. B 89, 195205) in the crystal's calculated static permittivity. Bader charges are from critic2, with the smooth valence density summed in the whole density's basins, so they can differ from all-electron ones. The warm-ups start from neutral atoms' density, which in a charged cell draws a harmless warning from VASP's mixer (BRMIX).", "definitions": "A positive shift is to a higher binding energy. It's that between two peaks of one sample, with one Fermi level, in the limit of few defects. A defect that moves the Fermi level also moves all the peaks together, which isn't counted. A charged defect's own potential is counted, with no screening by free carriers or by a nearby defect of the other sign. The initial-state part is from the Kohn–Sham core level in the ground state, and the screening part is the rest, which is negative where the electrons screen the hole better than at the reference. The final state is the one that an SCF with a closed shell reached, and there are no satellites, widths or intensities. Few atoms lie beside a dilute defect, so a shift doesn't show that its peak could be seen. A small v is a vacancy.", "lab_check": "This method missed its lab check, whose mark was a mean miss of 25%. On 36 shifts of a host's atom with one or two known bonds changed, r²SCAN's mean miss was 0.63 eV, or 56% of the measured shifts' mean size (59% in HSE06 and 52% in PBEsol). Of the 34 that were measured at 0.3 eV or more, it gave 33 the right sign and 1 almost no shift, but it gave the smaller shift of Si–H in silicon the wrong sign. All are lines of O, C, Si, Ge or As, so no metal's line was checked, and none was measured at a lone defect in a bulk crystal. They are of the same bond at a surface, at an interface or in a film, where its strain, screening and charge differ. Our shift was too large in 13 of the 14 where our defect was charged (mostly O–H), and too small in 15 of the 22 where it was neutral. On 6 shifts between two forms of a guest, mostly in heavily doped or implanted samples, r²SCAN's mean miss was 2.55 eV (89%), with every sign right. Most of that miss is from two shifts in SiO₂ between forms of opposite charge, which it made about 2.5 times too large.", "known_error": "In our tests in r²SCAN, a cell about twice as large moved 35 shifts at 16 charged defects by a mean 0.02 eV (1.5% of their mean size) and at most 0.08, and 12 shifts at 6 neutral ones by a mean 0.04 eV (6%) and at most 0.15, at a deep defect in silicon. A cutoff of 600 eV with harder PAW files for the light elements moved 20 shifts by a mean 0.01 eV (0.7%). Like atoms' core levels in the perfect cells differ by up to 0.04 eV, and mostly by under 0.01, so a shift of under 0.1 eV means little. Searching 61 defects again, with three times the random moves, found a lower state at 7 of their 183 stable charges (4%).", "notes": ["In our test on one pair of gas molecules, the frozen core of this PAW file for Mo made the Mo 3d shift 7% larger than all-electron ΔSCF's in PySCF."], "lines": [{"line": "Cl 2p", "atom": "Cl1", "which": "the defect's own Cl", "neighbours_in_r²SCAN": "1 Ti at 2.47 Å, 2 Mo at 2.47 Å and 2 S at 3.12 to 3.18 Å", "Bader_charge_in_r²SCAN_e": -0.55, "against": "the line of Cl_S(+1) in the same crystal", "shift_eV": {"r²SCAN": -1.13, "HSE06": -1.17, "PBEsol": -1.1}, "agreement_between_methods": "The three methods agree on the sign. They span 0.07 eV, or 6% of their mean size.", "parts_in_r²SCAN_eV": {"initial_state": -1.24, "screening": 0.11}, "alignment_and_images_included_in_r²SCAN_eV": -0.54, "reference_sites_in_r²SCAN": [{"neighbours": "3 Mo at 2.47 Å and 1 S at 3.15 Å", "Bader_charge_e": -0.49}]}, {"line": "Ti 2p", "atom": "Ti2", "which": "the defect's own Ti", "neighbours_in_r²SCAN": "5 S at 2.39 to 2.40 Å and 1 Cl at 2.47 Å", "Bader_charge_in_r²SCAN_e": 1.6, "against": "the line of Ti_Mo(-2) in the same crystal", "shift_eV": {"r²SCAN": 0.63, "HSE06": 0.64, "PBEsol": 0.61}, "agreement_between_methods": "The three methods agree on the sign. They span 0.03 eV, or 5% of their mean size.", "parts_in_r²SCAN_eV": {"initial_state": 0.67, "screening": -0.04}, "alignment_and_images_included_in_r²SCAN_eV": 0.27, "reference_sites_in_r²SCAN": [{"neighbours": "6 S at 2.40 to 2.41 Å", "Bader_charge_e": 1.59}]}, {"line": "Mo 3d", "atom": "Mo8", "which": "the Mo whose bonds the defect changes most, or one of several such, which is on or near a site of its own, 2.5 Å from the nearest part of the defect", "neighbours_in_r²SCAN": "5 S at 2.38 to 2.40 Å and 1 Cl at 2.47 Å", "Bader_charge_in_r²SCAN_e": 1.22, "against": "the line of Mo in the perfect crystal", "shift_eV": {"r²SCAN": -0.4, "HSE06": -0.42, "PBEsol": -0.37}, "agreement_between_methods": "The three methods agree on the sign. They span 0.05 eV, or 13% of their mean size.", "parts_in_r²SCAN_eV": {"initial_state": -0.36, "screening": -0.04}, "alignment_and_images_included_in_r²SCAN_eV": -0.28, "reference_sites_in_r²SCAN": [{"neighbours": "6 S at 2.40 Å", "Bader_charge_e": 1.24}]}], "structure_in_r²SCAN": {"shape": "One Cl lies on a 3-fold site of S, with 1 Ti at 2.47 Å, 2 Mo at 2.47 Å and 2 S at 3.12 to 3.18 Å. One Ti lies on a 6-fold site of Mo, with 5 S at 2.39 to 2.40 Å and 1 Cl at 2.47 Å. Those two atoms are 2.47 Å apart.", "largest_force_eV_per_Å": 0.03, "triplet_above_the_closed_shell_at_this_structure_and_k_point_eV": 1.15, "nearest_and_most_shifted_atoms": {"columns": "atom, x, y and z (Å from the defect's middle), Bader charge (e), and initial-state shift (eV; Cl 2p, Mo 3d, S 2p and Ti 2p) from its own site in the perfect crystal, or for one of the defect's own atoms from its reference", "rows": ["Cl1 0.808 -0.467 -0.812 -0.55 -1.24", "Ti2 -0.807 0.468 0.813 +1.60 +0.67", "S3 -2.364 -0.468 2.364 -0.72 -0.92", "S4 -0.775 2.285 2.363 -0.72 -0.92", "S5 0.807 -0.466 2.313 -0.74 -0.86", "S6 -2.371 -0.474 -0.740 -0.74 -0.92", "S7 -0.774 2.294 -0.740 -0.74 -0.93", "Mo8 2.430 0.456 0.799 +1.22 -0.36", "Mo9 0.819 -2.334 0.799 +1.21 -0.35", "Mo10 -3.961 0.443 0.811 +1.22 -0.58", "Mo11 -2.364 3.213 0.811 +1.22 -0.59", "S12 -0.782 -3.225 -0.747 -0.64 -0.34", "Mo13 0.828 3.202 0.810 +1.22 -0.54", "Mo14 -2.360 -2.315 0.811 +1.22 -0.53", "S15 2.406 2.289 -0.747 -0.64 -0.35", "S16 3.995 -0.473 -0.754 -0.64 -0.30"]}, "references": {"Cl_S(+1)": "One Cl lies on a 3-fold site of S, with 3 Mo at 2.47 Å and 1 S at 3.15 Å.", "Ti_Mo(-2)": "One Ti lies on a 6-fold site of Mo, with 6 S at 2.40 to 2.41 Å."}, "primitive_cell_Å": ["3.1690 0.0000 0.0000", "-1.5845 2.7444 0.0000", "0.0000 0.0000 12.3240"], "supercell_matrix": [[4, 0, 0], [0, -1, -1], [3, 5, 0]], "nearest_image_Å": 12.7}, "run_times": ["r²SCAN relaxation in VASP, with core levels and a triplet's single point, 3 runs (120 atoms): 471 to 706 s each on 16 vCPUs (AMD EPYC).", "r²SCAN relaxation of the perfect cell in VASP, with core levels (120 atoms): 196 s on 16 vCPUs (AMD EPYC).", "r²SCAN single point in VASP, and its Bader charges in critic2, 4 runs (120 atoms): 137 to 304 s each on 16 vCPUs (AMD EPYC, Intel Xeon).", "r²SCAN single points without a core hole and with each, in VASP, from a semilocal warm-up, 5 runs (120 atoms): 275 to 746 s each on 16 vCPUs (AMD EPYC, Intel Xeon).", "HSE06 single point without a core hole, in VASP, from a semilocal warm-up, 4 runs (120 atoms): 681 to 1,398 s each on 16 vCPUs (AMD EPYC).", "HSE06 single point with a core hole, in VASP, from a semilocal warm-up, 7 runs (120 atoms): 765 to 6,639 s each on 16 vCPUs (AMD EPYC, Intel Xeon).", "PBEsol single points without a core hole and with each, in VASP, from a semilocal warm-up, 5 runs (120 atoms): 154 to 541 s each on 16 vCPUs (AMD EPYC, Intel Xeon).", "PBEsol single point without a core hole, in VASP, from a semilocal warm-up (120 atoms): 152 s on 16 vCPUs (AMD EPYC)."]}